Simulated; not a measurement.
{"property": "formation energy and charge levels of a defect in a 2D semiconductor or insulator", "host": "monolayer h-BN (honeycomb)", "formula": "BN", "defect": "Ir on a site of N", "symbol": "Ir_N", "series": ["Atoms on a site of N, in monolayer h-BN, with what is put in changing", "Monolayers with Ir on the site of an anion, with the host changing"], "method": "Plane-wave PAW DFT in our DFT code, on a free-standing monolayer that repeats only in its plane, with no symmetry and no vibrations. r²SCAN+rVV10 made 58 rough relaxations in a cell of 50 sites at one k-point, from different sites, remade bonds, random moves and net spins, and from the lowest neutral shapes among 120 relaxations in a learned potential. The search had no starts from the learned potential PET-MAD. In 3,051 other cases its starts gave a neutral form over 0.1 eV (4% of a typical gap) below the other first starts' in 1.0%, and such a form of another defect in 2.4%. That test covered only neutral states. r²SCAN+rVV10 relaxed the lowest few at each charge in the main cell of 162 sites at Γ, and HSE06, which has no dispersion here, relaxed the lowest few of those, and each charge's shape at the next. r²SCAN+rVV10 also tried HSE06's lowest. rev-vdW-DF2 relaxed only r²SCAN+rVV10's lowest, or failing that HSE06's. Each of these three functionals has its own lattice, which is held. Forces were brought under 0.025 eV/Å. The charges from −2 to +2 were tried. The screened hybrid is a single point on HSE06's structure. It is r²SCAN with a share of exact exchange that follows the sheet's calculated screening, from 18% at short range to 100% at long range. Spin–orbit coupling is only in the values that name it, which are single points with any moment along the normal. Each listed charge's lowest state in the main cell was tested by our DFT code's search for lower electronic states. A charged cell is corrected to a lone defect by our own form of the dielectric-slab correction (after Komsa and others, Phys. Rev. X 4, 031044), with r²SCAN+rVV10's static polarisabilities and the far atoms' potentials.", "lab_check_and_known_error": "This kind missed its lab check for levels, sites and ionisation energies, and passed it for the type of doping. The levels were measured by tunnelling in Mo and W dichalcogenides on substrates, while these sheets are free, and are themselves uncertain by 0.1 to 0.35 eV. With spin–orbit shifts added, HSE06's one-electron levels missed 21 measured depths by 0.30 eV on average (14% of the gap, against a mark of 10%), mostly by being shallower, and ordered 87% of clearly different pairs rightly. Its charge transition levels missed 12 by 0.29 eV (15%), the screened hybrid's by 0.27 (14%), and both ordered only 55% rightly. HSE06 had the measured type of doping in 24 of 26 cases, and the site, shape or spin in 10 of 14, some of them measured on thicker crystals, and two hosts' ionisation energies missed by 3% on average. Before doubtful measurements were set aside those were 25 of 29, 10 of 15 and, for three hosts, 6%. No formation energy was checked against a measurement. In r²SCAN+rVV10, and mostly in Mo and W dichalcogenides, a cell about twice as large moved formation energies and levels by 0.02 eV on average (under 1% of the mean energy or gap), though a shallow carrier's can move by 0.2. In that functional VASP repeated 49 formation energies to 0.02 eV on average (0.7% of their mean size), and 99 levels to under 0.01 eV (0.3% of the gap). In 59 cases from across this kind, a search with three times the starts found an HSE06 state that was over 0.1 eV lower (4% of a typical gap) at 10 of 195 charges, by up to 0.85 eV, though at none in a Mo or W dichalcogenide.", "definitions": "A defect counts as named while its guests stay near their sites and no other atom leaves its own by most of a bond. Other defects of the same atoms, such as swaps, weren't searched in full. Charge transition levels are thermodynamic, between the lowest shapes and spins found at each charge, and include the weakly screened energy of charging a sheet in vacuum. Of the band gaps, only the screened hybrid's and G₀W₀'s have that energy too, so a level just beyond another method's edge (a negative depth) can be inside a free sheet's gap. The screened hybrid's depths can be a few tenths of an eV too large, as its gap is mostly wider than G₀W₀'s and lacks spin–orbit coupling. A substrate or a dielectric would narrow the gap, and make donors and acceptors shallower. A carrier spreads over the cell if its mean weight on the outer half of the atoms is over 60% of that on all. A charge that is only such a carrier isn't counted, and a method that doesn't hold a charge has no value for its levels. A defect that is positive at mid-gap acts as a donor, and one that is negative as an acceptor, while a neutral one may still be a deep trap. There two charges are given where a level lies within 0.1 eV, and a neutral defect's spread carrier counts as given up. The screening length is 2π times the in-plane polarisability. One-electron levels are Kohn–Sham eigenvalues above that method's valence band, aligned by the far atoms with no charge correction. They're among the ten bands on either side of the last filled one, less those that spread over the cell. Without spin or spin–orbit coupling each holds two electrons. HSE06's solid reservoirs have r²SCAN+rVV10's cells, which are scaled to its own minimum unless they hold layers, chains or molecules. In a limit that is rich in one of the host's elements, the monolayer sets the other's, and no further compound is considered. A method in which the monolayer is unstable against its elements has no such limits. Heights count from the bent sheet, and nearest atoms are in Å from the defect's middle, with z along the normal. Moments are Hirshfeld's. A small v is a vacancy.", "notes": ["The bottom of this sheet's conduction band is a weakly bound state near the vacuum level, so depths from it are less sure.", "HSE06 suits metals poorly, so its formation energies that rest on metallic Ir are less sure, though the levels don't rest on that. In HSE06, r²SCAN+rVV10 and rev-vdW-DF2 that metal has a cohesion of about 6.4, 7.6 and 7.7 eV an atom.", "Ir_N(+1) bends or strains the whole cell, so its energy depends on the cell's size.", "Ir_N(-1) bends or strains the whole cell, so its energy depends on the cell's size.", "At the charge +2, HSE06 didn't hold a further hole at the defect.", "At the charge -2, HSE06 didn't hold a further electron at the defect."], "host_values": {"lattice_constants_Å": {"HSE06": [2.495], "r²SCAN+rVV10": [2.499], "rev-vdW-DF2": [2.509]}, "bonds_in_HSE06_Å": {"B–N": [1.44]}, "band_gap_eV": {"HSE06": 5.67, "screened hybrid": 7.72, "r²SCAN+rVV10": 5.21, "rev-vdW-DF2": 4.36, "r²SCAN+rVV10 with spin–orbit coupling": 5.21, "G₀W₀ from r²SCAN, on HSE06's structure": 7.34}, "valence_band_from_the_vacuum_eV": {"HSE06": -6.57, "screened hybrid": -7.85, "r²SCAN+rVV10": -6.04, "rev-vdW-DF2": -5.97, "r²SCAN+rVV10 with spin–orbit coupling": -6.04}, "static_screening_length_in_r²SCAN+rVV10_Å": 8.6, "formation_energy_eV_per_formula_unit": {"HSE06": -2.67, "r²SCAN+rVV10": -2.69, "rev-vdW-DF2": -2.55}}, "formation_energy_when_neutral_eV": {"caution": "Some of these results are doubtful; see the notes after them.", "from fcc Ir and N₂ gas": {"HSE06": 6.17, "r²SCAN+rVV10": 6.69, "rev-vdW-DF2": 6.35}, "on the two limits": "They are lower bounds, since a guest's own compounds with the host's elements may form first, which can raise them by several eV.", "B-rich, with Ir from fcc Ir": {"HSE06": 3.5, "r²SCAN+rVV10": 4.0, "rev-vdW-DF2": 3.8}, "N-rich, with Ir from fcc Ir": {"HSE06": 6.17, "r²SCAN+rVV10": 6.69, "rev-vdW-DF2": 6.35}, "notes_on_the_results": {"caution": ["The defect bends or strains the whole cell, so its energies depend on the cell's size, and a substrate would change them."]}}, "charge_with_the_Fermi_level_at_mid_gap": {"HSE06": "0", "screened hybrid": "0", "r²SCAN+rVV10": "0", "rev-vdW-DF2": "0"}, "charges_stable_within_the_gap": {"HSE06": [0, -1], "screened hybrid": [1, 0, -1]}, "charge_transition_levels": [{"transition": "(+1/0)", "from_the_vacuum_eV": {"HSE06": -6.78, "screened hybrid": -6.85, "r²SCAN+rVV10": -6.56, "r²SCAN+rVV10 with spin–orbit coupling": -6.5}, "above_the_valence_band_eV": {"HSE06": -0.22, "screened hybrid": 1.0, "r²SCAN+rVV10": -0.52, "r²SCAN+rVV10 with spin–orbit coupling": -0.46}, "below_the_conduction_band_eV": {"HSE06": 5.88, "screened hybrid": 6.72, "r²SCAN+rVV10": 5.72, "r²SCAN+rVV10 with spin–orbit coupling": 5.67}}, {"transition": "(0/-1)", "from_the_vacuum_eV": {"HSE06": -1.63, "screened hybrid": -1.73, "r²SCAN+rVV10": -1.72, "rev-vdW-DF2": -1.87, "r²SCAN+rVV10 with spin–orbit coupling": -1.81}, "above_the_valence_band_eV": {"HSE06": 4.93, "screened hybrid": 6.11, "r²SCAN+rVV10": 4.32, "rev-vdW-DF2": 4.1, "r²SCAN+rVV10 with spin–orbit coupling": 4.23}, "below_the_conduction_band_eV": {"HSE06": 0.73, "screened hybrid": 1.61, "r²SCAN+rVV10": 0.88, "rev-vdW-DF2": 0.26, "r²SCAN+rVV10 with spin–orbit coupling": 0.98}}], "agreement_of_the_methods": "HSE06, r²SCAN+rVV10 and rev-vdW-DF2 agree on the sign of the formation energy from the elements, and span 0.52 eV, or 8% of the largest. HSE06, screened hybrid, r²SCAN+rVV10 and rev-vdW-DF2 agree on its charge at mid-gap. From the vacuum, the 3 functionals' (+1/0) levels span 0.29 eV, or 5% of HSE06's gap. From the vacuum, the 4 functionals' (0/-1) levels span 0.24 eV, or 4% of HSE06's gap.", "states": [{"charge": 1, "method": "HSE06", "net_spin_μB": 1, "structure": "One Ir lies 1.42 Å along the normal and 0.05 Å sideways from a site of N, with 3 B at 1.98 and 2.03 (×2) Å. The sheet bends by 0.7 Å across the cell.", "largest_moments_μB": ["Ir 0.80", "N 0.07", "N 0.07"], "Bader_charges_e": ["Ir -0.76"], "one_electron_levels_in_the_gap_eV": {"HSE06": ["2.80: up, empty, 61% on Ir, 30% on B, 9% on N", "3.96: up, empty, 43% on Ir, 39% on B, 18% on N", "4.14: up, empty, 45% on Ir, 36% on B, 19% on N", "5.08: up, empty, 61% on B, 21% on N, 18% on Ir", "0.72: down, empty, 67% on Ir, 19% on N, 14% on B", "2.94: down, empty, 63% on Ir, 28% on B, 9% on N", "4.08: down, empty, 45% on Ir, 37% on B, 18% on N", "4.47: down, empty, 43% on Ir, 37% on B, 20% on N", "5.10: down, empty, 61% on B, 21% on N, 18% on Ir"], "r²SCAN+rVV10 with spin–orbit coupling": ["0.01: empty", "2.64: empty", "2.68: empty", "3.75: empty", "3.81: empty", "4.11: empty", "4.19: empty", "4.90 (×2): empty"]}, "charge_correction_eV": 0.94, "nearest_atoms": ["Ir 0.02 0.01 2.03", "B -0.06 -1.59 0.78", "B -1.41 0.73 0.78", "B 1.39 0.80 0.83", "N -1.29 -2.20 0.44", "N -2.55 -0.02 0.44", "N -1.27 2.15 0.61", "N 1.23 -2.18 0.61", "N 1.26 2.18 0.51", "N 2.52 0.00 0.51", "B 0.00 2.88 0.50", "B -2.55 -1.47 0.36", "B 2.50 -1.45 0.50"]}, {"charge": 0, "method": "HSE06", "net_spin_μB": 0, "structure": "One Ir lies 1.41 Å along the normal from a site of N, with 3 B at 1.96 Å. The sheet bends by 0.7 Å across the cell.", "Bader_charges_e": ["Ir -1.13"], "one_electron_levels_in_the_gap_eV": {"HSE06": ["0.20: filled, 50% on N, 33% on Ir, 16% on B", "0.30 (×2): filled, 66% on Ir, 22% on N, 13% on B", "4.18: empty, 65% on Ir, 27% on B, 8% on N", "5.31 (×2): empty, 40% on B, 39% on Ir, 21% on N"], "r²SCAN+rVV10 with spin–orbit coupling": ["0.16 (×2): filled", "0.23 (×2): filled", "0.65 (×2): filled", "3.35 (×2): empty", "4.44 (×2): empty", "4.71 (×2): empty"]}, "nearest_atoms": ["Ir 0.00 0.00 2.06", "B 0.00 -1.57 0.90", "B -1.36 0.79 0.90", "B 1.36 0.79 0.90", "N -1.27 2.19 0.53", "N 2.53 0.00 0.53", "N 1.27 2.19 0.53", "N -2.53 0.00 0.53", "N 1.26 -2.19 0.53", "N -1.26 -2.19 0.53", "B 2.50 -1.44 0.46", "B 0.00 2.89 0.46", "B -2.50 -1.44 0.46"]}, {"charge": -1, "method": "HSE06", "net_spin_μB": 1, "structure": "One Ir lies 1.50 Å along the normal from a site of N, with 3 B at 1.96 Å. The sheet bends by 0.7 Å across the cell.", "largest_moments_μB": ["Ir 0.76"], "Bader_charges_e": ["Ir -1.39"], "one_electron_levels_in_the_gap_eV": {"HSE06": ["0.20 (×2): up, filled, 52% on N, 26% on Ir, 22% on B", "0.40: up, filled, 86% on N, 14% on B", "1.29: up, filled, 54% on Ir, 24% on B, 22% on N", "1.66 (×2): up, filled, 74% on Ir, 14% on B, 12% on N", "4.38: up, filled, 68% on Ir, 25% on B, 7% on N", "0.28 (×2): down, filled, 50% on N, 27% on Ir, 24% on B", "0.40: down, filled, 86% on N, 14% on B", "1.55: down, filled, 54% on Ir, 26% on B, 20% on N", "1.75 (×2): down, filled, 75% on Ir, 14% on B, 11% on N"], "r²SCAN+rVV10 with spin–orbit coupling": ["0.17: filled", "0.22: filled", "0.26: filled", "0.32: filled", "0.41 (×2): filled", "1.27: filled", "1.42: filled", "1.60: filled", "1.66: filled", "2.06: filled", "2.10: filled", "3.91: filled", "5.11: empty"]}, "charge_correction_eV": 1.0, "nearest_atoms": ["Ir 0.00 0.00 2.20", "B 1.31 0.76 0.96", "B -1.31 0.76 0.96", "B 0.00 -1.51 0.97", "N 1.26 2.18 0.57", "N -1.26 2.18 0.57", "N 2.52 0.00 0.57", "N 1.26 -2.18 0.58", "N -2.52 0.00 0.58", "N -1.26 -2.18 0.58", "B 0.00 2.87 0.49", "B 2.49 -1.44 0.50", "B -2.49 -1.44 0.50"]}], "run_times": ["r²SCAN+rVV10 single point in our DFT code (50 atoms): 9 s on 4 vCPUs (AMD EPYC).", "r²SCAN+rVV10 rough relaxations of the search, up to eight in turn, in our DFT code, 13 runs (50 atoms): 68 to 3,824 s each on 4 vCPUs (AMD EPYC 9755).", "relaxations with a learned potential, and not DFT (50 atoms): 5 s on one shared H100.", "r²SCAN+rVV10 single point in our DFT code, 5 runs (162 atoms): 28 to 157 s each on 16 vCPUs (AMD EPYC, AMD EPYC 9755).", "r²SCAN+rVV10 relaxation in our DFT code, 5 runs (162 atoms): 155 to 2,912 s each on 16 vCPUs (AMD EPYC 9755, Intel Xeon 6975P-C).", "HSE06 single point in our DFT code (162 atoms): 16 s on one H200.", "HSE06 relaxation in our DFT code, 5 runs (162 atoms): 14 to 31 s each on one H100.", "HSE06 search for a lower electronic state in our DFT code, 4 runs (162 atoms): 32 to 231 s each on one H100.", "r²SCAN+rVV10 search for a lower electronic state in our DFT code, 3 runs (162 atoms): 247 to 321 s each on 16 vCPUs (AMD EPYC 9755).", "screened hybrid single point in our DFT code (162 atoms): 33 s on one H200.", "screened hybrid single point with a search for a lower electronic state in our DFT code, 3 runs (162 atoms): 53 to 111 s each on one H100.", "rev-vdW-DF2 single point in our DFT code (162 atoms): 27 s on 16 vCPUs (AMD EPYC).", "rev-vdW-DF2 relaxation with a search for a lower electronic state in our DFT code, 3 runs (162 atoms): 122 to 374 s each on 16 vCPUs (AMD EPYC 9755).", "r²SCAN+rVV10 spin–orbit single point in our DFT code (162 atoms): 14 s on one H200.", "r²SCAN+rVV10 spin–orbit single point with a search for a lower electronic state in our DFT code, 3 runs (162 atoms): 16 to 28 s each on one H100."]}